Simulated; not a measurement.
{"material": "amorphous Al₀.₆Ga₀.₄O₁.₂₉N₀.₁₄ on 4H-SiC", "family": "amorphous insulators on GaN and silicon carbide", "design": {"channel": "4H-SiC", "host": "Al", "guest": "Ga", "share": 0.4, "nitrogen": 0.1}, "what": "one periodic stack of amorphous Al₀.₆Ga₀.₄O₁.₂₉N₀.₁₄ and 4H-SiC(0001), with two interfaces", "formula": "Al29Ga19C120H24N8O72Si120", "method": "Quenched from the melt with the learned potential PET-MAD, and partly relaxed in r²SCAN with the channel's inner planes held. The barriers use this stack's line-up, HSE06 edges for the channel, and dielectric-dependent PBE0 edges for the vibrating glass. The channel is two mirrored halves, whose backs are capped with hydrogen and face each other across a gap.", "check_against_measurements": {"summary": "Barriers for holes were compared with 18 photoemission values from three groups, mostly of simple oxides on GaN. A change of insulator within one group's values was 0.63 eV off, against 1.03 eV for predicting no change, but among the metal oxides alone it was hardly better than predicting no change. Barriers for electrons failed the same check (1.6 eV off, no better than no change), and oxynitrides, the interface's own dipole and the other properties are unchecked.", "properties": {"barrier for holes": {"bar": "missed, with an error in a change of 0.63 eV, where 0.5 was allowed and predicting no change gives 1.03", "least_change_taken_as_resolved": "0.65 eV"}}, "failed": {"barrier for electrons": "an error in a change of 1.63 eV, against a bar of 0.50 and 1.60 for predicting no change"}}, "known_limit": "Against 12 measured cases on GaN and SiC, ten of this method's conduction edges were within about 0.8 eV, as often high as low. MgO's was about 3 eV too low, and that of an oxide of Al and Ti 1.5 eV too high. So a change in the barrier for electrons between insulators was no better than predicting none.", "caveats": ["By our own rule, a cell is partly crystallised if its cations' strongest Bragg peak is over half a perfect crystal's. Glassy ones have 0.15 to 0.4 of it, and some lie between.", "The hybrid's gaps of these glasses can miss those of real films by about 2 eV either way. Silica's is 9.9 eV against a measured 8.9 (Afanas'ev and Stesmans, 2000), and MgO's barriers on GaN are 2.3 eV for holes and 0.1 for electrons, against a measured 1.2 and 2.8 (Supardan and colleagues, 2019)."], "against_photoemission": "This very pair wasn't compared. In the check's Al₂O₃ on 4H-SiC, the insulator's conduction edge over the channel's valence edge is 0.82 eV below one group's measured value, and the barrier for holes is 0.71 eV above one group's measured value. Nitrogen moves the valence edge, and this design may miss by another amount.", "quench_ps": 14.4, "partly_crystallised": false, "strongest_bragg_peak_of_the_cations": 0.225, "barriers_ev": {"electrons": -0.66, "holes": 3.089}, "r2scan_gap_at_one_k_point_ev": 1.899, "largest_force_left_ev_angstrom": 0.041, "structure_from_learned_potential": {"lattice_angstrom": [[9.228, 5.328, 0.0], [-9.228, 5.328, 0.0], [0.0, 0.0, 44.762]], "sites_fractional": [["Si", 0.0014, 0.5065, 0.6113], ["Si", 0.1705, 0.8373, 0.6105], ["Si", 0.0016, 0.0084, 0.6122], ["Si", 0.176, 0.3383, 0.6145], ["Si", 0.328, 0.6667, 0.6148], ["Si", 0.3334, 0.1665, 0.6112], ["Si", 0.5059, 0.5077, 0.6129], ["Si", 0.6707, 0.8357, 0.6131], ["Si", 0.5022, 0.0068, 0.6127], ["Si", 0.671, 0.3373, 0.612], ["Si", 0.8339, 0.6687, 0.612], ["Si", 0.8324, 0.1671, 0.6124], ["C", 0.1684, 0.6698, 0.5971], ["C", 0.3362, 0.0031, 0.5969], ["C", 0.1692, 0.1714, 0.598], ["C", 0.3366, 0.5048, 0.5995], ["C", 0.5001, 0.835, 0.6009], ["C", 0.5018, 0.3368, 0.5994], ["C", 0.6692, 0.6707, 0.5978], ["C", 0.8336, 0.0023, 0.5978], ["C", 0.6688, 0.17, 0.5978], ["C", 0.8342, 0.5031, 0.5971], ["C", 0.0016, 0.8385, 0.5991], ["C", 0.0043, 0.336, 0.6006], ["Si", 0.1673, 0.6671, 0.5557], ["Si", 0.334, 0.0005, 0.5555], ["Si", 0.1669, 0.1678, 0.556], ["Si", 0.3336, 0.5008, 0.5567], ["Si", 0.4997, 0.8332, 0.5572], ["Si", 0.5003, 0.3342, 0.5564], ["Si", 0.6669, 0.6673, 0.5559], ["Si", 0.8331, 0.0001, 0.556], ["Si", 0.667, 0.1671, 0.556], ["Si", 0.8333, 0.5004, 0.5556], ["Si", 0.9999, 0.8342, 0.5563], ["Si", 0.0011, 0.3335, 0.5569], ["C", 0.1667, 0.5, 0.542], ["C", 0.3333, 0.8333, 0.542], ["C", 0.1667, 1.0, 0.542], ["C", 0.3333, 0.3333, 0.542], ["C", 0.5, 0.6667, 0.542], ["C", 0.5, 0.1667, 0.542], ["C", 0.6667, 0.5, 0.542], ["C", 0.8333, 0.8333, 0.542], ["C", 0.6667, 1.0, 0.542], ["C", 0.8333, 0.3333, 0.542], ["C", 0.0, 0.6667, 0.542], ["C", 0.0, 0.1667, 0.542], ["Si", 0.1667, 0.5, 0.4997], ["Si", 0.3333, 0.8333, 0.4997], ["Si", 0.1667, 1.0, 0.4997], ["Si", 0.3333, 0.3333, 0.4997], ["Si", 0.5, 0.6667, 0.4997], ["Si", 0.5, 0.1667, 0.4997], ["Si", 0.6667, 0.5, 0.4997], ["Si", 0.8333, 0.8333, 0.4997], ["Si", 0.6667, 1.0, 0.4997], ["Si", 0.8333, 0.3333, 0.4997], ["Si", 0.0, 0.6667, 0.4997], ["Si", 0.0, 0.1667, 0.4997], ["C", 0.1667, 0.6667, 0.4856], ["C", 0.3333, 0.0, 0.4856], ["C", 0.1667, 0.1667, 0.4856], ["C", 0.3333, 0.5, 0.4856], ["C", 0.5, 0.8333, 0.4856], ["C", 0.5, 0.3333, 0.4856], ["C", 0.6667, 0.6667, 0.4856], ["C", 0.8333, 0.0, 0.4856], ["C", 0.6667, 0.1667, 0.4856], ["C", 0.8333, 0.5, 0.4856], ["C", 0.0, 0.8333, 0.4856], ["C", 0.0, 0.3333, 0.4856], ["Si", 0.1667, 0.6667, 0.4435], ["Si", 0.3333, 0.0, 0.4435], ["Si", 0.1667, 0.1667, 0.4435], ["Si", 0.3333, 0.5, 0.4435], ["Si", 0.5, 0.8333, 0.4435], ["Si", 0.5, 0.3333, 0.4435], ["Si", 0.6667, 0.6667, 0.4435], ["Si", 0.8333, 0.0, 0.4435], ["Si", 0.6667, 0.1667, 0.4435], ["Si", 0.8333, 0.5, 0.4435], ["Si", 0.0, 0.8333, 0.4435], ["Si", 0.0, 0.3333, 0.4435], ["C", 1.0, 0.5, 0.4295], ["C", 0.1667, 0.8333, 0.4295], ["C", 0.0, 0.0, 0.4295], ["C", 0.1667, 0.3333, 0.4295], ["C", 0.3333, 0.6667, 0.4295], ["C", 0.3333, 0.1667, 0.4295], ["C", 0.5, 0.5, 0.4295], ["C", 0.6667, 0.8333, 0.4295], ["C", 0.5, 1.0, 0.4295], ["C", 0.6667, 0.3333, 0.4295], ["C", 0.8333, 0.6667, 0.4295], ["C", 0.8333, 0.1667, 0.4295], ["Si", 1.0, 0.5, 0.3872], ["Si", 0.1667, 0.8333, 0.3872], ["Si", 0.0, 0.0, 0.3872], ["Si", 0.1667, 0.3333, 0.3872], ["Si", 0.3333, 0.6667, 0.3872], ["Si", 0.3333, 0.1667, 0.3872], ["Si", 0.5, 0.5, 0.3872], ["Si", 0.6667, 0.8333, 0.3872], ["Si", 0.5, 1.0, 0.3872], ["Si", 0.6667, 0.3333, 0.3872], ["Si", 0.8333, 0.6667, 0.3872], ["Si", 0.8333, 0.1667, 0.3872], ["C", 0.1667, 0.6667, 0.3731], ["C", 0.3333, 0.0, 0.3731], ["C", 0.1667, 0.1667, 0.3731], ["C", 0.3333, 0.5, 0.3731], ["C", 0.5, 0.8333, 0.3731], ["C", 0.5, 0.3333, 0.3731], ["C", 0.6667, 0.6667, 0.3731], ["C", 0.8333, 0.0, 0.3731], ["C", 0.6667, 0.1667, 0.3731], ["C", 0.8333, 0.5, 0.3731], ["C", 0.0, 0.8333, 0.3731], ["C", 0.0, 0.3333, 0.3731], ["H", 0.1667, 0.6667, 0.3492], ["H", 0.3333, 0.0, 0.3492], ["H", 0.1667, 0.1667, 0.3492], ["H", 0.3333, 0.5, 0.3492], ["H", 0.5, 0.8333, 0.3492], ["H", 0.5, 0.3333, 0.3492], ["H", 0.6667, 0.6667, 0.3492], ["H", 0.8333, 0.0, 0.3492], ["H", 0.6667, 0.1667, 0.3492], ["H", 0.8333, 0.5, 0.3492], ["H", 0.0, 0.8333, 0.3492], ["H", 0.0, 0.3333, 0.3492], ["Si", 0.9981, 0.5022, 0.0001], ["Si", 0.1682, 0.8356, 0.9977], ["Si", 0.0013, 0.0017, 0.9997], ["Si", 0.1675, 0.3396, 0.0012], ["Si", 0.3297, 0.6667, 0.001], ["Si", 0.3316, 0.1713, 0.9999], ["Si", 0.4985, 0.5036, 0.9982], ["Si", 0.6635, 0.8341, 0.9996], ["Si", 0.5001, 0.001, 0.999], ["Si", 0.6625, 0.3353, 0.0005], ["Si", 0.8326, 0.6666, 0.9987], ["Si", 0.8336, 0.171, 0.0], ["C", 0.1646, 0.669, 0.0141], ["C", 0.3332, 0.0032, 0.0127], ["C", 0.1648, 0.1694, 0.0141], ["C", 0.3344, 0.5032, 0.0147], ["C", 0.4983, 0.8346, 0.0141], ["C", 0.4971, 0.3363, 0.0141], ["C", 0.6664, 0.6685, 0.0132], ["C", 0.8328, 0.0012, 0.0131], ["C", 0.6648, 0.1681, 0.0138], ["C", 0.8315, 0.5004, 0.014], ["C", 0.0004, 0.8343, 0.013], ["C", 1.0, 0.337, 0.0144], ["Si", 0.1661, 0.6673, 0.0561], ["Si", 0.3333, 0.0004, 0.0555], ["Si", 0.1664, 0.167, 0.0563], ["Si", 0.334, 0.5006, 0.0564], ["Si", 0.4998, 0.8336, 0.0562], ["Si", 0.4994, 0.334, 0.0561], ["Si", 0.6666, 0.6668, 0.0556], ["Si", 0.8332, 0.9998, 0.0558], ["Si", 0.666, 0.1668, 0.056], ["Si", 0.8331, 0.5003, 0.0561], ["Si", 0.0001, 0.8332, 0.0555], ["Si", 0.0, 0.3342, 0.0564], ["C", 0.1667, 0.5, 0.0702], ["C", 0.3333, 0.8333, 0.0702], ["C", 0.1667, 1.0, 0.0702], ["C", 0.3333, 0.3333, 0.0702], ["C", 0.5, 0.6667, 0.0702], ["C", 0.5, 0.1667, 0.0702], ["C", 0.6667, 0.5, 0.0702], ["C", 0.8333, 0.8333, 0.0702], ["C", 0.6667, 1.0, 0.0702], ["C", 0.8333, 0.3333, 0.0702], ["C", 0.0, 0.6667, 0.0702], ["C", 0.0, 0.1667, 0.0702], ["Si", 0.1667, 0.5, 0.1125], ["Si", 0.3333, 0.8333, 0.1125], ["Si", 0.1667, 1.0, 0.1125], ["Si", 0.3333, 0.3333, 0.1125], ["Si", 0.5, 0.6667, 0.1125], ["Si", 0.5, 0.1667, 0.1125], ["Si", 0.6667, 0.5, 0.1125], ["Si", 0.8333, 0.8333, 0.1125], ["Si", 0.6667, 1.0, 0.1125], ["Si", 0.8333, 0.3333, 0.1125], ["Si", 0.0, 0.6667, 0.1125], ["Si", 0.0, 0.1667, 0.1125], ["C", 0.1667, 0.6667, 0.1266], ["C", 0.3333, 0.0, 0.1266], ["C", 0.1667, 0.1667, 0.1266], ["C", 0.3333, 0.5, 0.1266], ["C", 0.5, 0.8333, 0.1266], ["C", 0.5, 0.3333, 0.1266], ["C", 0.6667, 0.6667, 0.1266], ["C", 0.8333, 0.0, 0.1266], ["C", 0.6667, 0.1667, 0.1266], ["C", 0.8333, 0.5, 0.1266], ["C", 0.0, 0.8333, 0.1266], ["C", 0.0, 0.3333, 0.1266], ["Si", 0.1667, 0.6667, 0.1688], ["Si", 0.3333, 0.0, 0.1688], ["Si", 0.1667, 0.1667, 0.1688], ["Si", 0.3333, 0.5, 0.1688], ["Si", 0.5, 0.8333, 0.1688], ["Si", 0.5, 0.3333, 0.1688], ["Si", 0.6667, 0.6667, 0.1688], ["Si", 0.8333, 0.0, 0.1688], ["Si", 0.6667, 0.1667, 0.1688], ["Si", 0.8333, 0.5, 0.1688], ["Si", 0.0, 0.8333, 0.1688], ["Si", 0.0, 0.3333, 0.1688], ["C", 1.0, 0.5, 0.1827], ["C", 0.1667, 0.8333, 0.1827], ["C", 0.0, 0.0, 0.1827], ["C", 0.1667, 0.3333, 0.1827], ["C", 0.3333, 0.6667, 0.1827], ["C", 0.3333, 0.1667, 0.1827], ["C", 0.5, 0.5, 0.1827], ["C", 0.6667, 0.8333, 0.1827], ["C", 0.5, 1.0, 0.1827], ["C", 0.6667, 0.3333, 0.1827], ["C", 0.8333, 0.6667, 0.1827], ["C", 0.8333, 0.1667, 0.1827], ["Si", 1.0, 0.5, 0.225], ["Si", 0.1667, 0.8333, 0.225], ["Si", 0.0, 0.0, 0.225], ["Si", 0.1667, 0.3333, 0.225], ["Si", 0.3333, 0.6667, 0.225], ["Si", 0.3333, 0.1667, 0.225], ["Si", 0.5, 0.5, 0.225], ["Si", 0.6667, 0.8333, 0.225], ["Si", 0.5, 1.0, 0.225], ["Si", 0.6667, 0.3333, 0.225], ["Si", 0.8333, 0.6667, 0.225], ["Si", 0.8333, 0.1667, 0.225], ["C", 0.1667, 0.6667, 0.2391], ["C", 0.3333, 0.0, 0.2391], ["C", 0.1667, 0.1667, 0.2391], ["C", 0.3333, 0.5, 0.2391], ["C", 0.5, 0.8333, 0.2391], ["C", 0.5, 0.3333, 0.2391], ["C", 0.6667, 0.6667, 0.2391], ["C", 0.8333, 0.0, 0.2391], ["C", 0.6667, 0.1667, 0.2391], ["C", 0.8333, 0.5, 0.2391], ["C", 0.0, 0.8333, 0.2391], ["C", 0.0, 0.3333, 0.2391], ["H", 0.1667, 0.6667, 0.263], ["H", 0.3333, 0.0, 0.263], ["H", 0.1667, 0.1667, 0.263], ["H", 0.3333, 0.5, 0.263], ["H", 0.5, 0.8333, 0.263], ["H", 0.5, 0.3333, 0.263], ["H", 0.6667, 0.6667, 0.263], ["H", 0.8333, 0.0, 0.263], ["H", 0.6667, 0.1667, 0.263], ["H", 0.8333, 0.5, 0.263], ["H", 0.0, 0.8333, 0.263], ["H", 0.0, 0.3333, 0.263], ["Al", 0.0085, 0.9559, 0.7088], ["O", 0.1992, 0.4991, 0.7978], ["Ga", 0.1373, 0.1845, 0.9414], ["N", 0.2374, 0.1979, 0.802], ["O", 0.1726, 0.0106, 0.6913], ["O", 0.6855, 0.8527, 0.7551], ["Ga", 0.6721, 0.1811, 0.6753], ["Ga", 0.8268, 0.2051, 0.7957], ["O", 0.0027, 0.8099, 0.8597], ["O", 0.4998, 0.9893, 0.9624], ["O", 0.8403, 0.1823, 0.9646], ["O", 0.8151, 0.3531, 0.6951], ["O", 0.6707, 0.0194, 0.8103], ["O", 0.0211, 0.0083, 0.9626], ["O", 0.7515, 0.6532, 0.7673], ["Al", 0.4237, 0.2298, 0.7193], ["N", 0.7793, 0.3558, 0.7976], ["O", 0.446, 0.5438, 0.774], ["Ga", 0.0382, 0.2587, 0.7303], ["O", 0.9575, 0.4906, 0.8488], ["O", 0.4699, 0.1805, 0.9171], ["Al", 0.9573, 0.48, 0.7178], ["O", 0.927, 0.9224, 0.8062], ["O", 0.2951, 0.6491, 0.6509], ["O", 0.495, 0.6946, 0.9163], ["O", 0.646, 0.4584, 0.9146], ["O", 0.7116, 0.0405, 0.697], ["Al", 0.7122, 0.5296, 0.7341], ["Ga", 0.6023, 0.5748, 0.7994], ["Al", 0.8484, 0.7903, 0.8377], ["O", 0.9768, 0.2375, 0.8208], ["Al", 0.6447, 0.8822, 0.8392], ["O", 0.1142, 0.1175, 0.8617], ["O", 0.6911, 0.3443, 0.6485], ["Ga", 0.8204, 0.4924, 0.9389], ["Al", 0.5955, 0.3019, 0.7818], ["O", 0.833, 0.8125, 0.9153], ["O", 0.0026, 0.0386, 0.6486], ["Al", 0.6874, 0.6856, 0.6767], ["O", 0.1605, 0.9747, 0.9114], ["O", 0.3323, 0.298, 0.6972], ["O", 0.3137, 0.1437, 0.6476], ["O", 0.0097, 0.9561, 0.7493], ["Al", 0.773, 0.4268, 0.8361], ["Ga", 0.8459, 0.976, 0.8992], ["O", 0.812, 0.1448, 0.6489], ["N", 0.3192, 0.0257, 0.8493], ["O", 0.3147, 0.0781, 0.7448], ["O", 0.6953, 0.838, 0.6497], ["O", 0.8211, 0.6552, 0.6484], ["O", 0.9976, 0.5115, 0.9629], ["O", 0.0169, 0.6316, 0.6949], ["O", 0.2961, 0.3369, 0.9165], ["O", 0.2185, 0.5629, 0.9147], ["Al", 0.3846, 0.1783, 0.8237], ["O", 0.8056, 0.9207, 0.8587], ["O", 0.7234, 0.5527, 0.6962], ["O", 0.6476, 0.8272, 0.9628], ["O", 0.3699, 0.8315, 0.8073], ["Ga", 0.4888, 0.6829, 0.7408], ["O", 0.6519, 0.3458, 0.9642], ["O", 0.6549, 0.7336, 0.8225], ["Al", 0.3505, 0.8747, 0.8459], ["Ga", 0.3793, 0.9358, 0.7292], ["Ga", 0.903, 0.5613, 0.7854], ["Ga", 0.0573, 0.1145, 0.823], ["Ga", 0.6667, 0.6724, 0.9395], ["O", 0.5236, 0.532, 0.6495], ["O", 0.3553, 0.7476, 0.7511], ["Al", 0.328, 0.0005, 0.6705], ["O", 0.3832, 0.8601, 0.9151], ["Ga", 0.0916, 0.4366, 0.8347], ["O", 0.4803, 0.1308, 0.797], ["O", 0.0896, 0.6882, 0.7872], ["N", 0.1731, 0.8308, 0.9587], ["N", 0.5183, 0.6322, 0.7038], ["O", 0.8711, 0.1626, 0.7571], ["O", 0.4824, 0.1294, 0.698], ["N", 0.4924, 0.5043, 0.9592], ["O", 0.2205, 0.4304, 0.8589], ["O", 0.8035, 0.6034, 0.8227], ["O", 0.1894, 0.8425, 0.647], ["Al", 0.1842, 0.1034, 0.7641], ["O", 0.7948, 0.3237, 0.9139], ["Al", 0.5111, 0.9866, 0.7908], ["Ga", 0.3338, 0.9925, 0.9334], ["O", 0.862, 0.5139, 0.7455], ["Al", 0.835, 0.1916, 0.9267], ["Al", 0.1804, 0.1681, 0.6713], ["O", 0.3301, 0.1839, 0.9627], ["Al", 0.1617, 0.9848, 0.8718], ["N", 0.8318, 0.6639, 0.9601], ["Al", 0.1675, 0.6913, 0.6701], ["Al", 0.63, 0.2975, 0.8969], ["Al", 0.8297, 0.0044, 0.6715], ["Al", 0.5443, 0.8794, 0.936], ["O", 0.6994, 0.0119, 0.9144], ["O", 0.0908, 0.4436, 0.7275], ["O", 0.3118, 0.6513, 0.9644], ["O", 0.4987, 0.0311, 0.6489], ["Al", 0.2457, 0.6793, 0.7841], ["O", 0.5275, 0.3797, 0.8084], ["O", 0.2236, 0.7145, 0.8646], ["Ga", 0.3832, 0.4803, 0.6798], ["O", 0.6374, 0.3063, 0.8585], ["Ga", 0.0345, 0.6584, 0.8738], ["Ga", 0.7104, 0.019, 0.7365], ["Ga", 0.1539, 0.2866, 0.8861], ["Al", 0.8419, 0.8521, 0.77], ["Al", 0.1545, 0.6505, 0.9413], ["O", 0.552, 0.0266, 0.7522], ["O", 0.1894, 0.2685, 0.7523], ["Al", 0.8391, 0.5121, 0.6703], ["O", 0.0005, 0.5324, 0.6471], ["N", 0.9915, 0.1715, 0.9113], ["Al", 0.3593, 0.7116, 0.8919], ["O", 0.3049, 0.8471, 0.6944], ["O", 0.0031, 0.6437, 0.9142], ["O", 0.8342, 0.8551, 0.695], ["O", 0.4903, 0.8391, 0.8601], ["O", 0.5633, 0.3541, 0.7455], ["Al", 0.4901, 0.3356, 0.9409], ["Ga", 0.0, 0.827, 0.938], ["Al", 0.2749, 0.3871, 0.7838], ["O", 0.2072, 0.336, 0.6516], ["O", 0.1784, 0.3503, 0.9644], ["O", 0.0149, 0.1311, 0.6998], ["Al", 0.3356, 0.5163, 0.9387]]}, "structure_after_r2scan": {"lattice_angstrom": [[9.228, 5.328, 0.0], [-9.228, 5.328, 0.0], [0.0, 0.0, 44.762]], "sites_fractional": [["Si", 0.0001, 0.5044, 0.6112], ["Si", 0.1691, 0.8344, 0.6102], ["Si", 0.0003, 0.0055, 0.6119], ["Si", 0.1743, 0.3359, 0.6142], ["Si", 0.3271, 0.664, 0.6146], ["Si", 0.3319, 0.1641, 0.611], ["Si", 0.5048, 0.5051, 0.6126], ["Si", 0.6694, 0.8329, 0.6127], ["Si", 0.5012, 0.0045, 0.6124], ["Si", 0.67, 0.3349, 0.6118], ["Si", 0.8322, 0.6658, 0.612], ["Si", 0.8316, 0.1646, 0.6121], ["C", 0.1673, 0.6675, 0.5971], ["C", 0.335, 0.0008, 0.597], ["C", 0.1681, 0.1692, 0.5979], ["C", 0.3357, 0.5025, 0.5994], ["C", 0.4992, 0.833, 0.6009], ["C", 0.5007, 0.3343, 0.5994], ["C", 0.6683, 0.6683, 0.5977], ["C", 0.8328, 0.0001, 0.5976], ["C", 0.668, 0.168, 0.5978], ["C", 0.8331, 0.5011, 0.5971], ["C", 0.0003, 0.8358, 0.5993], ["C", 0.0031, 0.3343, 0.6006], ["Si", 0.1671, 0.6667, 0.5556], ["Si", 0.3339, 0.0001, 0.5554], ["Si", 0.1667, 0.1674, 0.5559], ["Si", 0.3335, 0.5005, 0.5567], ["Si", 0.4994, 0.8328, 0.5571], ["Si", 0.5002, 0.3336, 0.5564], ["Si", 0.6668, 0.6669, 0.5559], ["Si", 0.8329, 0.9997, 0.5558], ["Si", 0.6668, 0.1667, 0.5559], ["Si", 0.8331, 0.5001, 0.5556], ["Si", 0.9996, 0.8336, 0.5563], ["Si", 0.0009, 0.3333, 0.5568], ["C", 0.1667, 0.5, 0.542], ["C", 0.3333, 0.8333, 0.542], ["C", 0.1667, 1.0, 0.542], ["C", 0.3333, 0.3333, 0.542], ["C", 0.5, 0.6667, 0.542], ["C", 0.5, 0.1667, 0.542], ["C", 0.6667, 0.5, 0.542], ["C", 0.8333, 0.8333, 0.542], ["C", 0.6667, 1.0, 0.542], ["C", 0.8333, 0.3333, 0.542], ["C", 0.0, 0.6667, 0.542], ["C", 0.0, 0.1667, 0.542], ["Si", 0.1667, 0.5, 0.4997], ["Si", 0.3333, 0.8333, 0.4997], ["Si", 0.1667, 1.0, 0.4997], ["Si", 0.3333, 0.3333, 0.4997], ["Si", 0.5, 0.6667, 0.4997], ["Si", 0.5, 0.1667, 0.4997], ["Si", 0.6667, 0.5, 0.4997], ["Si", 0.8333, 0.8333, 0.4997], ["Si", 0.6667, 1.0, 0.4997], ["Si", 0.8333, 0.3333, 0.4997], ["Si", 0.0, 0.6667, 0.4997], ["Si", 0.0, 0.1667, 0.4997], ["C", 0.1667, 0.6667, 0.4856], ["C", 0.3333, 0.0, 0.4856], ["C", 0.1667, 0.1667, 0.4856], ["C", 0.3333, 0.5, 0.4856], ["C", 0.5, 0.8333, 0.4856], ["C", 0.5, 0.3333, 0.4856], ["C", 0.6667, 0.6667, 0.4856], ["C", 0.8333, 0.0, 0.4856], ["C", 0.6667, 0.1667, 0.4856], ["C", 0.8333, 0.5, 0.4856], ["C", 0.0, 0.8333, 0.4856], ["C", 0.0, 0.3333, 0.4856], ["Si", 0.1667, 0.6667, 0.4435], ["Si", 0.3333, 0.0, 0.4435], ["Si", 0.1667, 0.1667, 0.4435], ["Si", 0.3333, 0.5, 0.4435], ["Si", 0.5, 0.8333, 0.4435], ["Si", 0.5, 0.3333, 0.4435], ["Si", 0.6667, 0.6667, 0.4435], ["Si", 0.8333, 0.0, 0.4435], ["Si", 0.6667, 0.1667, 0.4435], ["Si", 0.8333, 0.5, 0.4435], ["Si", 0.0, 0.8333, 0.4435], ["Si", 0.0, 0.3333, 0.4435], ["C", 1.0, 0.5, 0.4295], ["C", 0.1667, 0.8333, 0.4295], ["C", 0.0, 0.0, 0.4295], ["C", 0.1667, 0.3333, 0.4295], ["C", 0.3333, 0.6667, 0.4295], ["C", 0.3333, 0.1667, 0.4295], ["C", 0.5, 0.5, 0.4295], ["C", 0.6667, 0.8333, 0.4295], ["C", 0.5, 1.0, 0.4295], ["C", 0.6667, 0.3333, 0.4295], ["C", 0.8333, 0.6667, 0.4295], ["C", 0.8333, 0.1667, 0.4295], ["Si", 1.0, 0.5, 0.3872], ["Si", 0.1667, 0.8333, 0.3872], ["Si", 0.0, 0.0, 0.3872], ["Si", 0.1667, 0.3333, 0.3872], ["Si", 0.3333, 0.6667, 0.3872], ["Si", 0.3333, 0.1667, 0.3872], ["Si", 0.5, 0.5, 0.3872], ["Si", 0.6667, 0.8333, 0.3872], ["Si", 0.5, 1.0, 0.3872], ["Si", 0.6667, 0.3333, 0.3872], ["Si", 0.8333, 0.6667, 0.3872], ["Si", 0.8333, 0.1667, 0.3872], ["C", 0.1667, 0.6667, 0.3731], ["C", 0.3333, 0.0, 0.3731], ["C", 0.1667, 0.1667, 0.3731], ["C", 0.3333, 0.5, 0.3731], ["C", 0.5, 0.8333, 0.3731], ["C", 0.5, 0.3333, 0.3731], ["C", 0.6667, 0.6667, 0.3731], ["C", 0.8333, 0.0, 0.3731], ["C", 0.6667, 0.1667, 0.3731], ["C", 0.8333, 0.5, 0.3731], ["C", 0.0, 0.8333, 0.3731], ["C", 0.0, 0.3333, 0.3731], ["H", 0.1667, 0.6667, 0.3492], ["H", 0.3333, 0.0, 0.3492], ["H", 0.1667, 0.1667, 0.3492], ["H", 0.3333, 0.5, 0.3492], ["H", 0.5, 0.8333, 0.3492], ["H", 0.5, 0.3333, 0.3492], ["H", 0.6667, 0.6667, 0.3492], ["H", 0.8333, 0.0, 0.3492], ["H", 0.6667, 0.1667, 0.3492], ["H", 0.8333, 0.5, 0.3492], ["H", 0.0, 0.8333, 0.3492], ["H", 0.0, 0.3333, 0.3492], ["Si", 0.9973, 0.4976, 0.0007], ["Si", 0.168, 0.8308, 0.9979], ["Si", 0.0007, 0.9973, 1.0], ["Si", 0.1667, 0.3354, 0.0013], ["Si", 0.3292, 0.6624, 0.0013], ["Si", 0.3311, 0.1673, 0.0003], ["Si", 0.4981, 0.499, 0.9986], ["Si", 0.6633, 0.8306, 0.9999], ["Si", 0.5003, 0.9969, 0.9991], ["Si", 0.6621, 0.3308, 0.0009], ["Si", 0.8321, 0.6624, 0.999], ["Si", 0.8337, 0.1668, 0.0001], ["C", 0.1644, 0.6652, 0.0143], ["C", 0.3333, 0.9996, 0.0125], ["C", 0.1643, 0.1659, 0.0141], ["C", 0.3339, 0.4993, 0.0147], ["C", 0.4978, 0.8308, 0.0141], ["C", 0.4968, 0.3325, 0.0143], ["C", 0.6661, 0.6651, 0.0132], ["C", 0.8326, 0.9976, 0.0131], ["C", 0.665, 0.1644, 0.0136], ["C", 0.831, 0.4968, 0.0142], ["C", 0.0002, 0.8304, 0.013], ["C", 0.9996, 0.3331, 0.0145], ["Si", 0.166, 0.6666, 0.0562], ["Si", 0.3333, 0.9998, 0.0555], ["Si", 0.1661, 0.1664, 0.0563], ["Si", 0.3339, 0.4999, 0.0565], ["Si", 0.4996, 0.8329, 0.0562], ["Si", 0.4992, 0.3334, 0.0562], ["Si", 0.6664, 0.6661, 0.0557], ["Si", 0.8332, 0.9992, 0.0558], ["Si", 0.666, 0.166, 0.056], ["Si", 0.833, 0.4995, 0.0562], ["Si", 0.0, 0.8325, 0.0556], ["Si", 0.9999, 0.3335, 0.0564], ["C", 0.1667, 0.5, 0.0702], ["C", 0.3333, 0.8333, 0.0702], ["C", 0.1667, 1.0, 0.0702], ["C", 0.3333, 0.3333, 0.0702], ["C", 0.5, 0.6667, 0.0702], ["C", 0.5, 0.1667, 0.0702], ["C", 0.6667, 0.5, 0.0702], ["C", 0.8333, 0.8333, 0.0702], ["C", 0.6667, 1.0, 0.0702], ["C", 0.8333, 0.3333, 0.0702], ["C", 0.0, 0.6667, 0.0702], ["C", 0.0, 0.1667, 0.0702], ["Si", 0.1667, 0.5, 0.1125], ["Si", 0.3333, 0.8333, 0.1125], ["Si", 0.1667, 1.0, 0.1125], ["Si", 0.3333, 0.3333, 0.1125], ["Si", 0.5, 0.6667, 0.1125], ["Si", 0.5, 0.1667, 0.1125], ["Si", 0.6667, 0.5, 0.1125], ["Si", 0.8333, 0.8333, 0.1125], ["Si", 0.6667, 1.0, 0.1125], ["Si", 0.8333, 0.3333, 0.1125], ["Si", 0.0, 0.6667, 0.1125], ["Si", 0.0, 0.1667, 0.1125], ["C", 0.1667, 0.6667, 0.1266], ["C", 0.3333, 0.0, 0.1266], ["C", 0.1667, 0.1667, 0.1266], ["C", 0.3333, 0.5, 0.1266], ["C", 0.5, 0.8333, 0.1266], ["C", 0.5, 0.3333, 0.1266], ["C", 0.6667, 0.6667, 0.1266], ["C", 0.8333, 0.0, 0.1266], ["C", 0.6667, 0.1667, 0.1266], ["C", 0.8333, 0.5, 0.1266], ["C", 0.0, 0.8333, 0.1266], ["C", 0.0, 0.3333, 0.1266], ["Si", 0.1667, 0.6667, 0.1688], ["Si", 0.3333, 0.0, 0.1688], ["Si", 0.1667, 0.1667, 0.1688], ["Si", 0.3333, 0.5, 0.1688], ["Si", 0.5, 0.8333, 0.1688], ["Si", 0.5, 0.3333, 0.1688], ["Si", 0.6667, 0.6667, 0.1688], ["Si", 0.8333, 0.0, 0.1688], ["Si", 0.6667, 0.1667, 0.1688], ["Si", 0.8333, 0.5, 0.1688], ["Si", 0.0, 0.8333, 0.1688], ["Si", 0.0, 0.3333, 0.1688], ["C", 1.0, 0.5, 0.1827], ["C", 0.1667, 0.8333, 0.1827], ["C", 0.0, 0.0, 0.1827], ["C", 0.1667, 0.3333, 0.1827], ["C", 0.3333, 0.6667, 0.1827], ["C", 0.3333, 0.1667, 0.1827], ["C", 0.5, 0.5, 0.1827], ["C", 0.6667, 0.8333, 0.1827], ["C", 0.5, 1.0, 0.1827], ["C", 0.6667, 0.3333, 0.1827], ["C", 0.8333, 0.6667, 0.1827], ["C", 0.8333, 0.1667, 0.1827], ["Si", 1.0, 0.5, 0.225], ["Si", 0.1667, 0.8333, 0.225], ["Si", 0.0, 0.0, 0.225], ["Si", 0.1667, 0.3333, 0.225], ["Si", 0.3333, 0.6667, 0.225], ["Si", 0.3333, 0.1667, 0.225], ["Si", 0.5, 0.5, 0.225], ["Si", 0.6667, 0.8333, 0.225], ["Si", 0.5, 1.0, 0.225], ["Si", 0.6667, 0.3333, 0.225], ["Si", 0.8333, 0.6667, 0.225], ["Si", 0.8333, 0.1667, 0.225], ["C", 0.1667, 0.6667, 0.2391], ["C", 0.3333, 0.0, 0.2391], ["C", 0.1667, 0.1667, 0.2391], ["C", 0.3333, 0.5, 0.2391], ["C", 0.5, 0.8333, 0.2391], ["C", 0.5, 0.3333, 0.2391], ["C", 0.6667, 0.6667, 0.2391], ["C", 0.8333, 0.0, 0.2391], ["C", 0.6667, 0.1667, 0.2391], ["C", 0.8333, 0.5, 0.2391], ["C", 0.0, 0.8333, 0.2391], ["C", 0.0, 0.3333, 0.2391], ["H", 0.1667, 0.6667, 0.263], ["H", 0.3333, 0.0, 0.263], ["H", 0.1667, 0.1667, 0.263], ["H", 0.3333, 0.5, 0.263], ["H", 0.5, 0.8333, 0.263], ["H", 0.5, 0.3333, 0.263], ["H", 0.6667, 0.6667, 0.263], ["H", 0.8333, 0.0, 0.263], ["H", 0.6667, 0.1667, 0.263], ["H", 0.8333, 0.5, 0.263], ["H", 0.0, 0.8333, 0.263], ["H", 0.0, 0.3333, 0.263], ["Al", 0.0035, 0.9442, 0.7079], ["O", 0.1918, 0.471, 0.7983], ["Ga", 0.1389, 0.1768, 0.9424], ["N", 0.2286, 0.1727, 0.8018], ["O", 0.1696, 0.0041, 0.6909], ["O", 0.681, 0.8326, 0.7544], ["Ga", 0.6744, 0.1759, 0.674], ["Ga", 0.8165, 0.1751, 0.7956], ["O", 0.9941, 0.7837, 0.8596], ["O", 0.4991, 0.9809, 0.9624], ["O", 0.8416, 0.1737, 0.9647], ["O", 0.8143, 0.3462, 0.6947], ["O", 0.6604, 0.989, 0.8091], ["O", 0.0216, 0.9999, 0.9628], ["O", 0.7421, 0.6334, 0.7667], ["Al", 0.4187, 0.2279, 0.719], ["N", 0.7725, 0.3276, 0.7974], ["O", 0.4408, 0.5134, 0.7741], ["Ga", 0.0307, 0.2427, 0.7308], ["O", 0.9523, 0.4662, 0.8488], ["O", 0.4676, 0.168, 0.918], ["Al", 0.9579, 0.4701, 0.7175], ["O", 0.9184, 0.8959, 0.8057], ["O", 0.2927, 0.6435, 0.6508], ["O", 0.4944, 0.6844, 0.9168], ["O", 0.6437, 0.4447, 0.9146], ["O", 0.7081, 0.0318, 0.6962], ["Al", 0.7122, 0.5137, 0.7346], ["Ga", 0.597, 0.5479, 0.7996], ["Al", 0.8415, 0.7653, 0.8375], ["O", 0.9669, 0.2096, 0.8207], ["Al", 0.6379, 0.8559, 0.839], ["O", 0.1052, 0.0927, 0.8619], ["O", 0.6906, 0.3405, 0.6485], ["Ga", 0.8189, 0.4825, 0.9396], ["Al", 0.5889, 0.2742, 0.7813], ["O", 0.8311, 0.8021, 0.9153], ["O", 0.0003, 0.0343, 0.6484], ["Al", 0.6824, 0.6754, 0.6763], ["O", 0.1574, 0.9579, 0.911], ["O", 0.3268, 0.293, 0.697], ["O", 0.31, 0.139, 0.6475], ["O", 0.0038, 0.9369, 0.7485], ["Al", 0.7665, 0.4001, 0.836], ["Ga", 0.8451, 0.9639, 0.8986], ["O", 0.8109, 0.1402, 0.6487], ["N", 0.311, 0.0027, 0.8488], ["O", 0.3131, 0.073, 0.7441], ["O", 0.6935, 0.833, 0.6493], ["O", 0.817, 0.6488, 0.6486], ["O", 0.9961, 0.504, 0.9635], ["O", 0.0169, 0.6241, 0.6954], ["O", 0.2965, 0.3255, 0.9166], ["O", 0.2176, 0.5516, 0.9152], ["Al", 0.3756, 0.1509, 0.8224], ["O", 0.8013, 0.9009, 0.8582], ["O", 0.7225, 0.5453, 0.6969], ["O", 0.647, 0.8203, 0.9629], ["O", 0.3622, 0.8059, 0.8081], ["Ga", 0.4814, 0.6587, 0.7411], ["O", 0.6505, 0.3393, 0.9645], ["O", 0.6471, 0.7034, 0.824], ["Al", 0.3457, 0.8538, 0.846], ["Ga", 0.3879, 0.9542, 0.726], ["Ga", 0.9008, 0.5337, 0.7862], ["Ga", 0.0488, 0.088, 0.8231], ["Ga", 0.6664, 0.6655, 0.9404], ["O", 0.5217, 0.5272, 0.6493], ["O", 0.357, 0.7202, 0.7539], ["Al", 0.3239, 0.9952, 0.6694], ["O", 0.3845, 0.8508, 0.9149], ["Ga", 0.0826, 0.4084, 0.8346], ["O", 0.4716, 0.1011, 0.7957], ["O", 0.0859, 0.66, 0.7889], ["N", 0.1719, 0.8214, 0.9587], ["N", 0.5125, 0.6226, 0.7029], ["O", 0.8629, 0.1395, 0.7565], ["O", 0.4774, 0.1245, 0.6981], ["N", 0.4925, 0.4972, 0.9593], ["O", 0.214, 0.4047, 0.8583], ["O", 0.7978, 0.5762, 0.8215], ["O", 0.1884, 0.8377, 0.6468], ["Al", 0.1755, 0.0836, 0.7638], ["O", 0.7949, 0.3122, 0.9146], ["Al", 0.4992, 0.953, 0.7891], ["Ga", 0.332, 0.9794, 0.9335], ["O", 0.8616, 0.4982, 0.746], ["Al", 0.8364, 0.1803, 0.9269], ["Al", 0.1758, 0.162, 0.671], ["O", 0.328, 0.1794, 0.963], ["Al", 0.1539, 0.9605, 0.8717], ["N", 0.831, 0.6557, 0.9601], ["Al", 0.1659, 0.6864, 0.67], ["Al", 0.6287, 0.283, 0.898], ["Al", 0.8268, 0.9966, 0.6708], ["Al", 0.5448, 0.8715, 0.9362], ["O", 0.7, 0.0016, 0.9141], ["O", 0.0867, 0.4282, 0.7278], ["O", 0.3107, 0.6441, 0.9646], ["O", 0.4973, 0.0292, 0.6489], ["Al", 0.2424, 0.6527, 0.785], ["O", 0.5223, 0.3508, 0.8085], ["O", 0.22, 0.6969, 0.8656], ["Ga", 0.3763, 0.4747, 0.6786], ["O", 0.6354, 0.2863, 0.8597], ["Ga", 0.0297, 0.6347, 0.8741], ["Ga", 0.7038, 0.9951, 0.7352], ["Ga", 0.1536, 0.2664, 0.8862], ["Al", 0.8357, 0.8302, 0.7693], ["Al", 0.1521, 0.6395, 0.9418], ["O", 0.5458, 0.0052, 0.7509], ["O", 0.1797, 0.2478, 0.7526], ["Al", 0.8372, 0.5065, 0.6703], ["O", 0.9989, 0.5311, 0.6471], ["N", 0.9915, 0.1578, 0.9115], ["Al", 0.3593, 0.6998, 0.8927], ["O", 0.3028, 0.8427, 0.6944], ["O", 0.0005, 0.6282, 0.9144], ["O", 0.8287, 0.8462, 0.6944], ["O", 0.486, 0.8184, 0.8603], ["O", 0.5629, 0.3381, 0.7455], ["Al", 0.4882, 0.3267, 0.9412], ["Ga", 0.999, 0.8178, 0.9385], ["Al", 0.2679, 0.362, 0.7843], ["O", 0.204, 0.3315, 0.6515], ["O", 0.1785, 0.3446, 0.9643], ["O", 0.0097, 0.12, 0.6995], ["Al", 0.3345, 0.507, 0.9393]]}, "definitions": "The barrier for holes is the channel's valence edge less the insulator's, and that for electrons is the insulator's conduction edge less the channel's. By our own rule, the glass's valence edge passes over one filled level for every 20 anions, which in oxides usually puts it 0.2 to 0.7 eV under the highest, and with nitrogen can put it further. Its conduction edge passes over up to as many empty levels that are spread over fewer than ten atoms.", "run_times": ["r²SCAN and HSE06 on the channel's crystal (8 atoms): 8 s on 16 vCPUs (Intel Xeon).", "melt, quench and vibrations of the glass with PET-MAD, 6 runs (126 atoms): 2,597 to 2,928 s each on 4 vCPUs (AMD EPYC).", "r²SCAN relaxation of the glass in the DFT code, 6 runs (126 atoms): 178 to 878 s each on 16 vCPUs (AMD EPYC, Intel Xeon).", "levels of the glass in the DFT code, once with HSE06 and twice with dielectric-dependent PBE0, 6 runs (126 atoms): 267 to 640 s each on 16 vCPUs (AMD EPYC, Intel Xeon).", "melt and quench of the insulator on the channel with PET-MAD, 10 runs (296 atoms): 1,294 to 2,196 s each on 16 vCPUs (AMD EPYC).", "r²SCAN relaxation of the stack in the DFT code, 10 runs (392 atoms): 162 to 432 s each on 16 vCPUs (AMD EPYC, Intel Xeon)."]}